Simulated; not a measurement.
{"formula": "Mo3Cr2MnB4", "space_group": "Amm2", "property": "surface energy and work function", "of": {"face": "(0 1 1)", "terminations": ["Cr, with B at 0.69 Å, Mo at 1.02 Å and Mn at 1.85 Å beneath it as cut", "B, with Mo at 0.37 Å, Mo at 1.22 Å, B at 1.61 Å and Cr at 2.23 Å beneath it as cut"]}, "method": {"name": "r²SCAN on a slab", "program": "dft", "known_error": "In our r²SCAN tests on four faces of Fe and Ni, work functions were 0.25 to 1.0 eV too low, and Fe's mean surface energy matched measurement; other magnets' are untested."}, "notes": ["The slab was started in the crystal's magnetic order, and no other was tried at the face.", "The surface stress is rough: in our test on one face of a metal, it went from 0.8 to 1.9 N/m with the mesh and the thickness.", "The moments are sizes, for each element's outermost atoms, however deep those lie. Each is within a sphere whose radius is about 0.4 of its atom's shortest bond, so a change in that bond at the face changes the value by that alone.", "The cut breaks 22.5 Mo–B (2.31 to 2.34 Å), 22.5 Mo–Cr (2.61 to 2.64 Å), 11.2 Cr–B (2.33 to 2.36 Å), 11.2 Mo–Mo (2.91 to 3.01 Å), 5.6 B–B (1.90 Å) and 5.6 Mo–Mn (2.99 Å) bonds per nm², for the two new faces together.", "The slab's two sides differ, so its energy and stress are their means, and any pair of numbers is in the order of the terminations.", "The slab is bare and stoichiometric. A learned potential (PET-OMat) chose its cut and starting positions, from which r²SCAN relaxed it, with its middle held. A reconstruction may have been missed, and no other thickness was tried.", "The remaining notes are on the crystal's structure and ground state.", "r²SCAN puts the magnetic metals Cr, Fe and Co too low in energy beside many of their compounds, so one that has been made can seem unstable, most of all where that element is among its competing phases.", "r²SCAN can give a metal moments that are too large, or that the real one lacks, and can choose the wrong order."], "values": {"mean_surface_energy_J_per_m2": 3.25, "work_function_eV": [4.1, 4.41], "mean_tensile_surface_stress_averaged_over_directions_N_per_m": 3.2, "outer_atoms_move_out_from_slab_middle_A": [{"Cr": 0.1}, {"B": -0.19}], "moment_within_spheres_of_topmost_atoms_μB": [{"Cr": 3.24, "Mn": 2.51}, {"Cr": 0.02, "Mn": 2.71}], "their_moment_within_spheres_in_the_crystal_μB": [{"Cr": 0.32, "Mn": 2.79}, {"Cr": 0.32, "Mn": 2.79}]}, "structure": {"cell": {"a": 3.097, "b": 8.17, "c": 8.089}, "sites": [["Mo", "2a", 0, 0, 0], ["Mo", "4d", 0, 0.1778, 0.3254], ["Cr", "4e", 0.5, 0.2487, 0.5749], ["Mn", "2a", 0, 0, 0.6487], ["B", "2b", 0.5, 0, 0.2115], ["B", "2b", 0.5, 0, 0.4461], ["B", "4e", 0.5, 0.1124, 0.8188]], "relaxed_in": "r²SCAN", "starting_structure": "a calculated one, made by putting other elements into a structure from the Materials Project or the Crystallography Open Database and relaxing it with the learned potential PET-OMat", "slab": {"atoms": 40, "thickness_A": 11.5, "surface_cell": {"a": 3.1, "b": 11.5, "gamma": 90.0}}}, "ground_state": {"method": "r²SCAN", "program": "dft", "energy_above_hull_meV_per_atom": 59, "magnetic_order": "antiferromagnetic"}, "notes_on_the_results": {"notes": ["Another cut of this face gives 2.93 J/m², as the mean of its two sides."]}, "run_times": {"this_property": ["The learned potential PET-OMat, first guess at the structure, which DFT may not use (20 atoms): 8 s on 4 vCPUs (AMD EPYC).", "The learned potential PET-OMat, screening and relaxations of candidate slabs, 4 runs: from 49 s (at most 96 atoms, 1 face) to 2.9 min (at most 96 atoms, 8 faces) on 16 vCPUs (AMD EPYC), summing to 8.2 min.", "r²SCAN relaxation in a fixed cell, 7 runs (spin-polarised, cell with vacuum): from 3.2 min (40 atoms, 48 k-points, 5 steps) to 19 min (80 atoms, 30 k-points, 6 steps) on 16 vCPUs, summing to 68 min.", "r²SCAN single point, 2 runs (120 atoms, 35 k-points, spin-polarised, cell with vacuum): 9.8 to 16 min each on 32 vCPUs (Intel Xeon).", "r²SCAN single point, 9 runs (spin-polarised): from 32 s (20 atoms, 1,008 k-points) to 7.2 min (40 atoms, 126 k-points, cell with vacuum) on 16 vCPUs, summing to 33 min.", "Together these used 43 vCPU-hours.", "These runs were for 7 cuts of its faces together."]}}